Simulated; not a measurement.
{"formula": "Sr2AuGa3Al4", "space_group": "P-4m2", "property": "Mössbauer parameters", "of": {"nucleus": "197Au"}, "method": {"name": "r²SCAN", "program": "dft", "known_error": "Those of linear gold(I) were 11 to 38% too small, and those of square-planar gold(III) up to 1.9 mm/s off, most of all where the measured one is near zero."}, "notes": ["Spin–orbit coupling is left out, which can move the gradients at and beside Au. In our tests it moved some heavy elements' by next to nothing, and Bi's in Bi₂Se₃ by over half.", "The line was fitted to shifts from −1.47 to +2.45 mm/s, so one outside that range may be further off."], "values": {"sites": {"Au": {"isomer_shift_mm_per_s": null, "quadrupole_splitting_mm_per_s": -2.03, "Vzz_1e21_V_per_m2": -19.1, "asymmetry": 0, "Vzz_axis": "along c"}}}, "structure": {"cell": {"a": 4.355, "c": 11.093}, "sites": [["Sr", "2g", 0, 0.5, 0.2467], ["Au", "1a", 0, 0, 0], ["Ga", "1b", 0.5, 0.5, 0], ["Ga", "2g", 0, 0.5, 0.6378], ["Al", "1c", 0.5, 0.5, 0.5], ["Al", "1d", 0, 0, 0.5], ["Al", "2g", 0, 0.5, 0.8714]], "relaxed_in": "r²SCAN", "starting_structure": "a calculated one from the Alexandria database"}, "ground_state": {"method": "r²SCAN", "program": "dft", "energy_above_hull_meV_per_atom": 30, "magnetic_order": "none"}, "notes_on_the_results": {"notes": ["The parameters are for atoms at rest. Velocities are for the γ ray of 77.3 keV. The splitting has the sign of eQVzz, for the ground level's tabulated quadrupole moment Q of +547 mb (Stone, IAEA, INDC(NDS)-0833, 2021).", "At Au the isomer shift comes out as +4.07 mm/s.", "By Löwdin's projections in the DFT code, Au's d orbitals hold 9.57 electrons, and dxy + dx²−y² − (dxz + dyz)/2 − dz² is +0.02, with z along the axis of Vzz. These counts move charge from anions to cations, so they compare only between sites with like neighbours, and to about 0.03 electron. A positive imbalance makes Vzz more positive, but uneven p orbitals, which aren't counted, often outweigh it.", "The isomer shift is against a source in Pt, from the density at the nucleus by a straight line that is fitted to the measured shifts of 12 sites. It misses those by nearly a fifth of their range, so the shift isn't given as a value."]}, "run_times": {"this_property": ["r²SCAN single point with electric field gradients (10 atoms, 1,960 k-points): 78 s on 4 vCPUs (Intel Xeon).", "r²SCAN single point with electric field gradients on a coarser k-mesh as a check (10 atoms, 968 k-points): 41 s on 4 vCPUs (Intel Xeon).", "r²SCAN single point (10 atoms, 384 k-points): 24 s on 4 vCPUs (AMD EPYC).", "Together these used 9.5 vCPU-minutes."]}}